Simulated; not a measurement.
{"formula": "Mg3Pd", "space_group": "Pnma", "property": "electric field gradients and quadrupole couplings", "method": {"name": "r²SCAN", "program": "our DFT code", "known_error": "In our tests on 74 crystals, 83 quadrupole couplings of various elements lay typically 10% from the measured ones, and within 25% four times in five, though small ones can be far off."}, "notes": ["The gradients are for atoms at rest. Vzz is the tensor's principal value of largest size. A coupling is the size of eQVzz/h, for the isotope's tabulated quadrupole moment Q (Stone, IAEA, INDC(NDS)-0833, 2021). A site's number counts its element's sites in the structure's order.", "The gradient at Pd is what is left of large parts that cancel. In our repeats of gradients over 0.3 × 10²¹ V/m² that passed our other checks, our DFT code's and VASP's sizes differed by over a quarter at 3 of 36 sites of Pd and 12 of 55 of Pt."], "caution": "Some of these results are doubtful; see the notes after them.", "structure": {"cell": {"a": 7.29, "b": 8.157, "c": 5.341}, "sites": [["Mg", "4c", 0.0292, 0.25, 0.1048], ["Mg", "8d", 0.1707, 0.0569, 0.6219], ["Pd", "4c", 0.3736, 0.25, 0.9149]], "relaxed_in": "r²SCAN", "starting_structure": "a guess, made by putting other elements into another crystal's structure, and relaxing or resizing it with learned potentials"}, "values": {"sites": {"Mg1": {"Vzz_1e21_V_per_m2": -1.93, "asymmetry": 0.77, "Vzz_axis": "towards a neighbouring Pd", "isotope": "25Mg", "quadrupole_coupling_size_MHz": 9.27, "highest_NQR_line_MHz": 2.55}, "Mg2": {"Vzz_1e21_V_per_m2": 1.92, "asymmetry": 0.81, "Vzz_axis": "at 89° to its shortest bond (to Pd)", "isotope": "25Mg", "quadrupole_coupling_size_MHz": 9.22, "highest_NQR_line_MHz": 2.52}, "Pd": {"Vzz_1e21_V_per_m2": 2.95, "asymmetry": 0.43, "isotope": "105Pd", "quadrupole_coupling_size_MHz": 47.1, "highest_NQR_line_MHz": 13.7}}}, "ground_state": {"method": "r²SCAN", "program": "our DFT code", "energy_above_hull_meV_per_atom": 16, "magnetic_order": "none"}, "notes_on_the_results": {"notes": ["At Pd, a coarser mesh of k-points may change the gradient by up to a quarter, or by 0.04 × 10²¹ V/m² where it is small.", "Where the asymmetry is near 1, Vzz's sign and axis say little.", "The remaining notes are on the crystal's structure and ground state.", "Another structure of this formula, a measured one (COD 8102899) in space group P6_3cm, lies 13 meV per atom below the crystal."]}, "run_times": {"this_property": ["Our DFT code, r²SCAN single point with electric field gradients, 2 runs (16 atoms): 15 s (280 k-points) and 27 s (630 k-points) on 16 vCPUs (Intel Xeon)."]}}